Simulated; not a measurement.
{"molecule": "SeH(OSiMe3)", "what": "The cross section and rate for the ionisation of hydrido(trimethylsiloxo)selenium by electrons, with its polarisability, in the gas", "formula": "C3H10OSeSi", "ligands": {"OSiMe3": "trimethylsiloxo"}, "about": "Each species is calculated as one molecule in vacuum, in its lowest form found. Molecules are chosen to fill series, and some have never been made.", "series": ["The ions of MH(OSiMe3), in the gas", "The ions of Se(OSiMe3)X, in the gas", "The ions of SeHX, in the gas"], "method": {"structure": "The lowest form found of the neutral, a singlet, from starts that the learned potential OrbMol-v2 proposed. It was relaxed in ωB97X-D3(BJ), in PySCF.", "cross_section": "The binary-encounter-Bethe (BEB) model of Kim and Rudd (Phys. Rev. A 50, 3954), a formula with no fitted constant, on the binding and kinetic energies of Hartree–Fock orbitals from PySCF 2.15.1. Those are in def2-TZVP. The level with the largest share (94%) of the orbital that ωB97X-D3(BJ)'s ion lacks is moved to ωB97M-V's vertical ionisation energy, as is any that lies above that, and the others keep Hartree–Fock's energies, which are often too deep. The rates depend strongly on those levels, so they're rougher than the peak. It's the total over all the ions that a collision gives, but leaves out excitation followed by autoionisation. Orbitals of like energies are listed together. Atoms beyond Ne have that basis uncontracted, and SBKJC core potentials, after Huo and Kim (Chem. Phys. Lett. 319, 576). Ionisation from those cores is left out.", "on_G₀W₀'s_levels": "The same sum, on ωB97X-D3(BJ)'s orbitals in that basis, with their binding energies from PySCF's G₀W₀ (density-fitted, by analytic continuation), and with no level moved. Each estimates a band of the photoelectron spectrum, without spin–orbit coupling, though beyond about 20 eV a real band often breaks up into satellites. Levels that DFT puts deeper than 40 eV only keep DFT's energies, and are marked so. A level's make-up is Löwdin's, in the free atoms' orbitals.", "dipole_and_polarisability": "ωB97M-V without its VV10 term, in PySCF, with all electrons in x2c-TZVPPall and diffuse functions. The polarisability is the electronic part alone, from the dipole in small static fields."}, "checks_against_measurements": ["On 13 measured peak cross sections of main-group molecules (etchants, CO2 and halides of Si, Ga, Ge and Sn), BEB on Hartree–Fock's levels is off by a mean of 1.54 Å² (20.6%), and it misses the limits that were set beforehand (20% in values, 50% in their differences, and 85% of those with the right sign). Its mean signed error is -9.8%, and its largest is 3.71 Å². Its differences between related molecules are 38% off, and 10 of the 11 that are clearly not zero have the right sign. On those 13, BEB on G₀W₀'s levels is off by 22.7%, and misses the limits too. On 7 more (alcohols, oxides of nitrogen and C2H2), which are too few to judge, the two are off by 12.5% and 20.6%, or 16.1% and 19.5% with a rough value for SiMe4.", "The rates, and the cross sections away from the peak, aren't checked.", "On 240 measured photoelectron bands up to 20 eV, of 50 small closed-shell molecules with no metal (matched in order), G₀W₀ is off by a mean of 0.24 eV (1.6%) and at most 1.0 eV, which passes the limit of 3% that was set beforehand. On 58 measured first bands of closed shells, many with heavy atoms, G₀W₀ is off by a mean of 0.15 eV (1.3%) and at most 0.5 eV, which passes the limit of 3% that was set beforehand. Radicals' aren't checked.", "On 16 measured polarisabilities (of hydrides, halides, three metallocenes and OsO4), ωB97M-V is off by a mean of 0.31 Å³ (3.6%), which passes the limit of 6% that was set beforehand, as do its trends. It had no case like this one, so this counts as unchecked."], "vertical_ionisation_energy_eV": {"ωB97M-V": 8.84, "PBE0-D3(BJ)": 8.72, "r²SCAN-D4": 8.63, "B2GP-PLYP-D3(BJ)": 8.78, "CCSD(T)": 8.89}, "Hartree–Fock_orbitals_[binding_eV,kinetic_eV,electrons]": [[9.3, 21.8, 2, "moved to the ionisation energy"], [11.5, 35.8, 2], [11.7, 31.1, 2], [12.6, 28.7, 2], [14.3, 35.6, 4], [14.5, 26.8, 4], [15.1, 28.7, 2], [15.2, 24.9, 2], [15.6, 31.2, 2], [15.8, 25.2, 2], [16.3, 34.2, 2], [18.2, 35.8, 2], [24.8, 24.5, 2], [25.2, 31.6, 4], [26.3, 28.3, 2], [36.1, 67.0, 2], [304.8, 435.9, 6], [559.5, 794.5, 2]], "BEB_cross_section_Å²": {"10 eV": 0.259, "12 eV": 0.781, "15 eV": 2.21, "20 eV": 6.15, "30 eV": 11.7, "50 eV": 16.3, "70 eV": 17.1, "100 eV": 16.6, "200 eV": 13.0, "500 eV": 7.53, "1000 eV": 4.54}, "its_peak": {"eV": 72, "Å²": 17.1}, "BEB_rate_coefficient_for_Maxwellian_electrons_m³_per_s": {"kT = 2 eV": {"value": 4.6e-16, "with_the_methods'_highest_and_lowest_ionisation_energies": [4.5e-16, 5.1e-16]}, "kT = 3 eV": {"value": 3.5e-15, "with_the_methods'_highest_and_lowest_ionisation_energies": [3.4e-15, 3.7e-15]}, "kT = 5 eV": {"value": 2.2e-14, "with_the_methods'_highest_and_lowest_ionisation_energies": [2.2e-14, 2.3e-14]}, "kT = 10 eV": {"value": 1.2e-13, "with_the_methods'_highest_and_lowest_ionisation_energies": [1.2e-13, 1.2e-13]}}, "on_G₀W₀'s_levels": {"G₀W₀_levels_[binding_eV,kinetic_eV,electrons,make-up]": [[8.9, 24.8, 2, "84% Se 4p"], [10.5, 41.6, 2, "44% C 2p, 33% O 2p"], [10.9, 32.0, 2, "64% C 2p"], [11.8, 33.0, 2, "26% C 2p, 23% O 2p"], [13.0, 40.3, 2, "41% O 2p, 31% C 2p"], [13.3, 33.6, 2, "33% C 2p, 23% O 2p"], [13.7, 27.4, 4, "55% C 2p, 38% H 1s"], [14.2, 28.7, 2, "50% C 2p, 30% H 1s"], [14.4, 24.7, 2, "54% C 2p, 33% H 1s"], [14.6, 26.9, 4, "46% C 2p, 24% H 1s"], [15.0, 29.0, 2, "28% C 2p, 24% O 2p"], [16.5, 33.9, 2, "36% O 2p, 22% C 2p"], [22.1, 33.6, 4, "50% C 2s, 36% H 1s"], [22.2, 27.0, 2, "44% Se 4s, 20% H 1s"], [23.1, 26.1, 2, "38% C 2s, 27% H 1s"], [30.4, 65.2, 2, "70% O 2s"], [278.9, 435.5, 6, "99% C 1s", "DFT's"], [523.0, 793.9, 2, "100% O 1s", "DFT's"]], "BEB_cross_section_Å²": {"10 eV": 0.221, "12 eV": 0.913, "15 eV": 2.84, "20 eV": 7.39, "30 eV": 13.6, "50 eV": 18.3, "70 eV": 19.1, "100 eV": 18.4, "200 eV": 14.3, "500 eV": 8.23, "1000 eV": 4.95}, "its_peak": {"eV": 70, "Å²": 19.1}, "BEB_rate_coefficient_for_Maxwellian_electrons_m³_per_s": {"kT = 2 eV": 5.3e-16, "kT = 3 eV": 4.1e-15, "kT = 5 eV": 2.7e-14, "kT = 10 eV": 1.4e-13}, "agreement": "Its first level, at 8.92 eV, is 1% above ωB97M-V's vertical ionisation energy. Its peak is 12% above that on Hartree–Fock's levels, and its rate at kT = 3 eV is 19% above theirs."}, "in_ωB97M-V": {"dipole_moment_D": 1.29, "mean_polarisability_Å³": 14.0}, "atoms_in_ωB97X-D3(BJ)_Å": "Se 0.000 0.000 0.000; H 0.605 1.290 -0.376; C -2.420 2.668 -0.023; Si -2.814 0.892 -0.438; C -4.051 0.784 -1.825; C -3.422 -0.007 1.079; O -1.444 0.136 -1.044; H -2.011 3.199 -0.898; H -3.333 3.198 0.295; H -1.689 2.738 0.797; H -4.253 -0.266 -2.090; H -5.005 1.252 -1.533; H -3.680 1.297 -2.726; H -2.679 0.027 1.890; H -4.351 0.455 1.452; H -3.637 -1.063 0.852", "run_times": ["ωB97X-D3(BJ) relaxations of a neutral species, with its vibrations, and its single points in four functionals and with spin–orbit coupling, and its ions at that structure, its Hartree–Fock orbitals and its dipole in small fields, in PySCF (16 atoms): 585 s on 8 vCPUs (AMD EPYC).", "ωB97X-D3(BJ) single points of a neutral and its cation, with the neutral's Hartree–Fock orbitals and G0W0 levels, in PySCF (16 atoms): 135 s on 4 vCPUs (AMD EPYC)."]}